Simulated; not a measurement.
{"formula": "Mn22FeC6", "space_group": "Fm-3m", "property": "magnetic ground state among collinear orders", "method": {"name": "r²SCAN", "program": "dft", "known_error": "On metals of V to Ni other than oxides and halides in our tests, it told rightly whether a magnet has a net moment or is an antiferromagnet in 82 of 96, made strong magnets' net moments 14% too large on average, and gave moments to 13 of 22 that have no magnetic order. Its competing phases and elements may have used any of our builds. Put on one zero, their energies agreed within 0.13 meV per atom in nine of ten, but about one magnetic run in fifty ended in another state."}, "notes": ["The moments are spins alone, and a site's is that within a sphere whose radius is about 0.4 of its atom's shortest bond.", "A label such as Mn1 counts that element's sites, in the structure's order.", "Moments that are too large can reverse the polarisation's sign, as they do in iron.", "r²SCAN puts the magnetic metals Cr, Fe and Co too low in energy beside many of their compounds, so one that has been made can seem unstable, most of all where that element is among its competing phases.", "In our tests r²SCAN made most magnetic metals' net moments too large, a few by over half. A weak moment can be several times too large, and even a large one may not be real.", "r²SCAN's large moments on Mn made several metals' volumes over 5% too large in our tests."], "caution": "Some of these results are doubtful; see the notes after them.", "structure": {"cell": {"a": 10.712}, "sites": [["Mn", "8c", 0.25, 0.25, 0.25], ["Mn", "32f", 0.3832, 0.3832, 0.3832], ["Mn", "48h", 0, 0.169, 0.169], ["Fe", "4a", 0, 0, 0], ["C", "24e", 0.2817, 0, 0]], "relaxed_in": "r²SCAN", "starting_structure": "a calculated one from the Alexandria database"}, "values": {"magnetic_order": "ferrimagnetic", "kind_of_order_is_decided_in_this_method": false, "net_moment_μB_per_formula_unit": 1.81, "magnetisation_T": 0.069, "site_moments_μB": {"Mn1": [3.5, -3.5], "Mn2": {"from": -2.82, "to": 2.77}, "Mn3": {"from": -2.91, "to": 2.77}, "Fe": 2.44, "C": [0.06, -0.06, 0.01, -0.01]}, "spin_polarisation_at_fermi_level_percent": -6, "list_of_orders": [{"order": "the ground state's order (spins opposed in all of the Mn3–Mn3 pairs at 2.45 Å, all of the Mn1–Mn2 pairs at 2.47 Å, all of the Mn2–Mn2 pairs at 2.50 Å, half of the Fe–Mn3 pairs at 2.56 Å and half of the Mn2–Mn3 pairs at 2.67 Å)", "energy_meV_per_magnetic_atom": -194}, {"order": "spins opposed in all of the Mn3–Mn3 pairs at 2.45 Å, none of the Mn1–Mn2 pairs at 2.47 Å, all of the Mn2–Mn2 pairs at 2.50 Å, half of the Fe–Mn3 pairs at 2.56 Å and half of the Mn2–Mn3 pairs at 2.67 Å", "energy_meV_per_magnetic_atom": -106}, {"order": "spins opposed in none of the Mn3–Mn3 pairs at 2.45 Å, all of the Mn1–Mn2 pairs at 2.47 Å, none of the Mn2–Mn2 pairs at 2.50 Å, none of the Fe–Mn3 pairs at 2.56 Å and all of the Mn2–Mn3 pairs at 2.67 Å", "energy_meV_per_magnetic_atom": -104}, {"order": "Fe opposed to Mn (spins opposed in none of the Mn3–Mn3 pairs at 2.45 Å, none of the Mn1–Mn2 pairs at 2.47 Å, none of the Mn2–Mn2 pairs at 2.50 Å, all of the Fe–Mn3 pairs at 2.56 Å and none of the Mn2–Mn3 pairs at 2.67 Å) (3.0 μB on Fe)", "energy_meV_per_magnetic_atom": -5.1}, {"order": "parallel spins (3.0 μB on Fe)", "energy_meV_per_magnetic_atom": 0}]}, "ground_state": {"method": "r²SCAN", "program": "dft", "energy_above_hull_meV_per_atom": 93}, "notes_on_the_results": {"notes": ["By their coarse meshes of k-points, the list's energies can be several meV off.", "The polarisation is averaged over about 0.1 eV, and is negative since it favours the minority spin.", "The magnetic order is undecided, since the lowest states are too close to rank with confidence. One of them has a net moment of 3.4 μB per formula unit, and the values are for another. Spins are opposed in all of the Mn3–Mn3 pairs at 2.45 Å and in all of the Mn1–Mn2 pairs at 2.47 Å.", "This is the lowest state found from 93 collinear starts. The list's distances and energies, per Mn or Fe atom, are from rougher runs with fewer k-points, on one structure close to the final one. With the two compared states relaxed and with the full k-points, this state lies 97 meV per Mn or Fe atom below the state that parallel spins led to. Some spins of a parallel start turned over by themselves, so there is no relaxed parallel state to compare with. The list leaves out further states, from −84 up.", "By our own fit to the orders' energies, the couplings compete. So a non-collinear order, which this search leaves out, is likely to be lower.", "In its magnetic order, a distortion strains the crystal by up to 0.9% and shifts atoms by up to 0.10 Å, which is averaged out in the structure that is given."]}}